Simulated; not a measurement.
{"material": "amorphous Al₇₇Ti₁₄Hf₉ oxide", "nominal_atomic_percent": {"Al": 29.45, "Hf": 3.44, "O": 61.76, "Ti": 5.35}, "how_its_cells_were_made": "The learned potential PET-MAD-S 1.6 cooled 6 melts of about 102 atoms (starting temperature 3100 to 3700 K) at 69 to 82 K/ps, with its pressure corrected to DFT's, to 45% of their starting temperature, and then to 300 K in a few ps. VASP, in r²SCAN+rVV10 without spin, then relaxed each glass's atoms and volume at 0 K. Springs kept the hot anions from pairing. So fast a quench leaves more disorder than a real glass has, and the composition may really crystallise or unmix.", "cell": "Number 4 of 6. One cell's values scatter about the glass's.", "atoms_in_the_cell": {"Al": 30, "Hf": 3, "O": 63, "Ti": 6}, "structure": {"method": "A learned potential's quench, last relaxed in r²SCAN+rVV10 by our DFT code.", "cubic_cell_side_angstrom": 10.331, "positions_angstrom": {"Al": [[5.35, 7.45, 3.1], [6.54, 0.92, 6.15], [1.75, 2.15, 5.86], [5.61, 0.08, 0.28], [2.81, 3.64, 1.61], [6.06, 0.09, 3.44], [4.45, 6.41, 5.99], [10.14, 1.48, 9.61], [4.24, 7.9, 0.32], [9.22, 1.29, 6.95], [8.28, 8.15, 3.67], [9.81, 6.39, 2.36], [3.08, 1.26, 3.63], [2.35, 4.38, 4.27], [10.15, 3.28, 2.08], [7.01, 8.54, 6.67], [8.97, 6.64, 8.56], [8.86, 6.14, 5.56], [7.62, 7.75, 0.51], [3.43, 5.13, 9.51], [1.13, 4.96, 7.14], [2.4, 7.67, 8.1], [0.31, 4.64, 10.16], [9.71, 9.7, 1.44], [0.79, 7.83, 10.3], [7.65, 1.73, 1.22], [1.07, 7.3, 5.14], [9.96, 9.08, 7.5], [2.3, 7.31, 2.81], [8.6, 3.78, 7.78]], "Hf": [[3.69, 9.24, 5.59], [6.11, 5.7, 8.32], [5.68, 2.91, 9.67]], "O": [[6.83, 1.22, 9.92], [4.6, 7.53, 4.65], [5.45, 2.21, 6.62], [0.07, 2.92, 0.34], [0.02, 0.34, 8.07], [2.35, 0.46, 5.29], [1.52, 0.6, 2.93], [3.3, 1.88, 1.9], [1.05, 9.45, 0.94], [0.23, 8.89, 5.81], [3.71, 4.51, 2.91], [6.72, 3.29, 1.17], [7.12, 3.94, 8.75], [5.99, 3.53, 4.0], [8.48, 8.15, 7.76], [5.63, 9.7, 6.14], [2.63, 7.72, 9.89], [4.73, 6.39, 9.76], [3.54, 4.94, 5.58], [7.96, 0.03, 6.74], [7.51, 6.51, 9.6], [9.17, 0.86, 0.74], [4.59, 4.24, 8.47], [10.21, 6.32, 9.77], [2.79, 7.47, 6.32], [2.08, 4.6, 0.25], [6.32, 0.67, 1.85], [1.21, 3.85, 5.74], [5.8, 5.1, 6.26], [1.94, 8.58, 4.06], [2.38, 5.77, 8.13], [3.18, 2.67, 4.7], [6.03, 5.97, 2.46], [10.31, 4.31, 8.32], [8.28, 2.75, 6.21], [8.27, 7.25, 2.1], [9.42, 9.56, 3.22], [3.89, 9.76, 0.65], [9.0, 2.21, 8.47], [0.74, 8.17, 8.44], [3.89, 7.54, 2.06], [8.46, 4.73, 4.52], [1.39, 3.52, 2.84], [6.04, 8.63, 0.3], [1.85, 6.09, 4.0], [1.71, 1.14, 9.9], [5.62, 7.37, 7.2], [7.76, 7.61, 5.32], [9.15, 8.59, 0.2], [2.44, 2.14, 7.46], [0.95, 7.13, 1.69], [0.09, 1.3, 5.51], [3.16, 9.49, 7.67], [6.58, 8.74, 3.28], [8.27, 5.56, 7.25], [9.77, 6.99, 4.06], [6.99, 1.15, 4.47], [4.4, 3.93, 0.63], [4.46, 1.24, 9.37], [8.72, 2.47, 2.77], [4.35, 0.03, 3.82], [0.21, 6.27, 6.34], [9.75, 4.89, 1.56]], "Ti": [[4.92, 3.62, 5.61], [5.47, 4.33, 2.26], [7.86, 3.07, 4.36], [2.93, 0.82, 8.49], [2.38, 0.38, 1.11], [0.6, 10.13, 4.43]]}}, "density": {"method": "The volume that VASP's r²SCAN+rVV10 gave after the learned potential's quench.", "known_error": "It was 4% from the measured density (root mean square) in 45 oxide glasses and dense films.", "g_per_cm3": 3.98}, "thermal_conductivity": {"method": "Calculated by the harmonic theory of Allen and Feldman, in r²SCAN+rVV10 without spin, by our plane-wave PAW DFT code. That relaxed the cell's atoms again at its volume, to 0.003 eV/Å, and found its force constants by perturbation theory, at 500 eV and Γ. They were interpolated to 4×4×4 wavevectors, with the long-ranged forces of the Born charges. A mode's diffusivity sums its couplings to the others by the heat flux, and we gave that sum's delta function a Gaussian's standard deviation of 1.4 meV, which is four spacings of the lower half of the modes. The modes have Bose–Einstein statistics, and the structure is frozen at every temperature. Anharmonicity, the long free paths of sound waves, any electrons' heat and a film's interfaces are left out.", "known_error": "It usually reads low, and it failed its check on films. For about 55 bulk oxide glasses at room temperature, it gave a median 0.8 of the measured value, and 0.65 to 1.1 for eight in ten. About a quarter of those were measured as diffusivities, which we multiplied by our own heat capacities. For 19 oxide and nitride films the median was 0.8 too, but that range was 0.5 to 1.6, and it predicted the changes between one laboratory's films no better than assuming none. In–Zn and In–Ga–Zn oxides read 0.45 to 0.75, and no oxide of Hf or Zr could be checked. Other temperatures are nearly unchecked, and the cold values can be much lower still, as Si₃N₄'s was at 100 K.", "at_300_k_w_per_m_k": 1.3, "along_x_y_and_z_at_300_k_w_per_m_k": [1.19, 1.42, 1.29], "by_temperature_w_per_m_k": {"100 K": 0.474, "150 K": 0.767, "200 K": 0.998, "250 K": 1.17, "300 K": 1.3, "400 K": 1.46, "500 K": 1.56, "600 K": 1.62}}, "dielectric_response": {"method": "Perturbation theory in r²SCAN+rVV10 by our DFT code, on a shifted 2×2×2 mesh, with the ions' part from the harmonic modes at Γ. One soft mode can dominate that part in a cell.", "known_error": "These weren't themselves checked against measurements. In 356 oxide cells both constants were a median 2% above those of a method in VASP, whose static constant erred by about 25% against measured oxides. That one was 1.6 to 1.8 times too high for five of nine films with much La or Zr, and only 0.4 to 0.6 of the four highest measured constants, those of Nb₂O₅, SrTa₂O₆, LaLuO₃ and a bismuth borate.", "electronic_dielectric_constant": 3.37, "static_dielectric_constant": 9.95, "mean_born_charges_e": {"Al": 2.93, "Hf": 4.5, "O": -2.0, "Ti": 4.15}}, "run_times": ["r²SCAN+rVV10 relaxation, perturbation theory with a field and Allen–Feldman sums in our DFT code (102 atoms): 493 s on 16 vCPUs (AMD EPYC)."]}